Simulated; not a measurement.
{"formula": "Si3N4", "space_group": "Fd-3m", "property": "relaxed structure and ground state", "method": {"name": "RPBE", "program": "dft", "in_general": "The crystal is relaxed with density functional theory in a plane-wave PAW code, using RPBE, a GGA functional, with spin. DFT starts from a learned potential's guess (PET-MAD or PET-OMat) where that lies near the starting structure, and from the starting structure too where the guess goes far. A few collinear magnetic orders are tried wherever a moment survives, and the relaxation keeps the starting symmetry unless such an order lowers it. All this is at 0 K, for perfectly ordered crystals, without zero-point energy, spin–orbit coupling, a Hubbard U or long-range dispersion forces."}, "values": {"volume_Å3_per_atom": 8.57, "density_g_per_cm3": 3.88, "formation_energy_eV_per_atom": -0.717, "band_gap_eV": 3.36, "least_direct_gap_eV": 3.4, "magnetic_order": "none"}, "structure": {"origin_choice": 2, "cell": {"a": 7.829}, "sites": [["Si", "8a", 0.125, 0.125, 0.125], ["Si", "16d", 0.5, 0.5, 0.5], ["N", "32e", 0.2575, 0.2575, 0.2575]], "relaxed_in": "RPBE", "starting_structure": "a calculated one from the Open Quantum Materials Database", "before_relaxation": {"space_group": "Fd-3m", "origin_choice": 2, "cell": {"a": 7.747}, "sites": [["Si", "8a", 0.125, 0.125, 0.125], ["Si", "16d", 0.5, 0.5, 0.5], ["N", "32e", 0.2574, 0.2574, 0.2574]]}}, "notes_on_the_results": {"notes": ["Relaxed Si₃N₄: space group Fd-3m, 14 atoms in the primitive cell, 8.57 Å³ per atom, 3.88 g/cm³", "Neighbours: Si1 has 4 N at 1.80 Å [SiN₄ tetrahedron]. Si2 has 6 N at 1.90 Å [SiN₆ octahedron, angles 86 to 94°]. N has 4 Si (1 at 1.80 and 3 at 1.90 Å). The shortest Si–Si distance is 2.77 Å.", "Formation energy: −0.717 eV per atom, from Si (space group Fd-3m) and N₂ molecules.", "Magnetism: no moments survive from a start with parallel spins.", "Band gap (RPBE): 3.36 eV, indirect, from a point near k = (0.33, 0.33, 0) to Γ. The least direct gap is 3.40 eV, at Γ. Here k is in the reciprocal axes of the conventional cell."]}, "run_times": {"this_calculation": ["RPBE single point, 2 runs (14 atoms): 3 s (5×5×5 k-mesh, spin-polarised) and 5 s (7×7×7 k-mesh) on 4 vCPUs (AMD EPYC).", "RPBE relaxation (14 atoms, 5×5×5 k-mesh, 5 steps): 10 s on 4 vCPUs (AMD EPYC).", "RPBE single point with band energies, 2 runs (14 atoms, 4×4×4 k-mesh): 4 s (bands at 33 k-points) and 4 s (bands at 11 k-points) on 4 vCPUs (AMD EPYC).", "Together these used 1.7 vCPU-minutes."]}}